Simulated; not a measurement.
{"property": "binding of a point defect to a dislocation", "host": "AlAs", "host_structure": "zinc-blende", "dislocation": "90° Shockley partial", "burgers_vector": "1/6⟨112⟩, 2.32 Å long", "line": "⟨110⟩", "glide_plane": "{111}", "core": "As core", "form": "glide set, with the double-period reconstruction", "defect": "Ge in place of As", "series": ["Substitutes for As, and its vacancy, at the 90° Shockley partial (As core; double period) in AlAs, by defect", "Ge in place of As at the dislocations of AlAs, by dislocation"], "definition": "The defect's energy in the perfect crystal less that at its best place found at the core, each over the same cell without it, so that a positive value means attraction. The defect is defined by the atoms added and removed, and may take any shape. The main value has the Fermi level at the middle of each method's own gap, and on each side the charge that HSE06 makes stable there, among those found. The cores' own bands keep their filling.", "cell": "A periodic cell of 576 atoms, 16.1 Å long along the line, has two straight dislocations of opposite sign, joined by a ribbon of intrinsic stacking fault. Each lies 20 Å from the nearest other, and the cell was strained to cancel its mean stress, except along the line. The two cores are chemically unlike, and can carry opposite charges, which shifts each one's electrostatic potential. One dislocation takes the defect.", "method": "Plane-wave PAW DFT in our DFT code, at 0 K, with no vibrations or spin–orbit coupling. Every run has a cutoff of 330 eV (the middle of its fade, and below the program's default for many elements), with our DFT code's larger frozen core for As, and Gaussian smearing of 0.01 eV. r²SCAN relaxed the structures, at its own lattice. The values in HSE06 and a dielectric-dependent r²SCAN hybrid (12.1% exact exchange, which is 1/ε∞ in r²SCAN) are single points on those. Each supercell's energy follows our DFT code's search for lower electronic states, magnetic ones included. The reference is a perfect supercell of 576 atoms with the same length along the line. Forces are under 0.02 eV/Å, at the k-point (¼, ¼, ¼). Charged cells have Kumagai and Oba's correction, with r²SCAN's static permittivity (a mean of 10.3), and the two cells are aligned by the potential at the atoms farthest from the cores. A charge counts only where our own test finds its carriers bound to the defect, and not spread through the cell or along a core. A carrier that only a hybrid's own relaxation would trap is missed.", "search": "At the core the learned potential PET-MAD made 64 relaxations, from unlike sites and from random leaps. At each charge of the main search another learned potential relaxed 44 starts. DFT relaxed 22 structures: the lowest of those and some sites picked for their strain or bonding, and at other charges its own lowest and some with a bond opened. The perfect crystal was searched likewise, with 4 in DFT.", "known_errors": "This kind of calculation missed its small check against measurements. In Si, r²SCAN binds neutral O 44% and neutral B 90% more strongly than measured, and neutral Au 53% more weakly, though measurements average over sites. A weaker check of sites, mostly against images of nitride alloys, passed with 9 of 10: in eight cases in GaN, AlN and diamond (four from one experiment) r²SCAN puts the solute on the observed side of the core, as its size alone would, and in GaN it picks the dislocation that gathers more Al, but not the one that gathers more Mg. Binding energies in other hosts, and the charge levels, are unchecked. In 15 repeats, a cell with 1.8 times the atoms changed r²SCAN's binding by 0.025 eV (3%) on average, and by up to 0.08 eV (20%) for a charged dopant in GaAs. In 5, a longer line changed it by 0.016 eV (1%) on average. In 29 random cases, two searches from different seeds, one twice as wide and neither with exchanges of atoms, gave main values within 0.05 eV in 25. For a vacancy and an interstitial in SiC they differed by 0.6 and 0.7 eV (19 and 66%). In 6 cases the energy at some charge differed by over 0.1 eV, so the other charges and the levels are less sure. On 67 bindings in 14 semiconductors, r²SCAN in VASP differed by 0.024 eV (2%) on average, and at most by 0.18 eV (43%), for Cu in InP. That leaves out five in which VASP ended in another spin state, and those in which it gave no value. In 58 tests of r²SCAN, PBEsol and RPBE on small cells, these settings gave forces within 0.5% of those at 600 eV with the default cores.", "doubts": ["A charged defect's binding here includes the electrostatic potential of a charged line, which depends on the distance to the other core, and in a real crystal on its screening."], "charge": {"at_the_core": -1, "in_the_perfect_crystal": -1}, "binding_energy_eV": {"r²SCAN": 1.23, "HSE06": 1.24, "dielectric-dependent r²SCAN hybrid": 1.27}, "agreement": "All find attraction. They span 0.04 eV, or 3% of their mean size.", "by_charge": {"+1": {"r²SCAN at the core": "changes the other dislocation's bonds, probably by passing carriers to it", "r²SCAN in the perfect crystal": "leaves holes in a band"}, "0": {"r²SCAN at the core": "leaves holes in a band", "r²SCAN in the perfect crystal": "4 Al at 2.43–2.52 Å, 1.0 μB"}, "−1": {"r²SCAN at the core": "3 Al + 1 As at 2.41–2.53 Å, 0.0 μB", "r²SCAN in the perfect crystal": "4 Al at 2.41 Å, 0.0 μB", "binding_eV": {"r²SCAN": 1.23, "HSE06": 1.24}}, "−2": {"r²SCAN at the core": "3 Al + 1 As at 2.40–2.54 Å, 1.0 μB, but not stable while the clean core is neutral, so the core itself may hold these carriers", "r²SCAN in the perfect crystal": "not calculated"}, "−3": {"r²SCAN at the core": "3 Al + 1 As at 2.40–2.55 Å, 0.0 μB, but not stable while the clean core is neutral, so the core itself may hold these carriers", "r²SCAN in the perfect crystal": "not calculated"}}, "charge_levels": {"about": "Transitions between the charges that count, in eV above the perfect crystal's valence edge, so with no shallow, hydrogen-like ones. HSE06 has only the charges that r²SCAN makes stable, or nearly so, in or near its gap, at the core or in the crystal. The core's are given only within the window in which the clean core stays neutral, as judged by the clean array's bands and by opening a bond to trap two carriers. Here it's narrowed by a deeper trap, which separate runs found by relaxing a guest's charged form without the guest.", "r²SCAN": {"crystal's_gap": 1.81, "in_the_perfect_crystal": {"0/−1": 0.24}, "window": [0.78, 0.96], "at_the_core": "none found", "binding_eV_with_the_Fermi_level_at_the_window's_ends": [1.23, 1.23]}, "HSE06": {"crystal's_gap": 2.09, "in_the_perfect_crystal": {"0/−1": 0.37}, "window": [0.77, 1.23], "at_the_core": "none found", "binding_eV_with_the_Fermi_level_at_the_window's_ends": [1.24, 1.24]}}, "by_place": {"about": "r²SCAN's binding at each unlike place that it relaxed, with the charge −1 there and in the perfect crystal.", "columns": ["x from the core's middle (Å)", "y", "the clean site's volume (% over the crystal's)", "nearest atoms", "binding (eV)"], "rows": [[-0.4, -0.4, 2.9, "3 Al + 1 As at 2.41–2.53 Å", 1.23], [0.8, -0.4, 2.0, "3 Al + 1 As at 2.41–2.53 Å", 1.21], [3.2, -0.4, 5.3, "3 Al + 1 As at 2.42–2.52 Å", 1.04], [0.3, 3.0, 6.3, "4 Al at 2.44–2.48 Å", 0.54], [-2.1, -3.8, -6.1, "4 Al at 2.36–2.38 Å", 0.08], [-9.1, 9.6, 0.1, "4 Al at 2.41–2.42 Å", 0.03, "between the dislocations"]]}, "structures_in_r²SCAN": {"about": "Of the main states. Atoms are given in Å from the guest, with z along the line, and at the core y normal to {111}. The crystal's nearest neighbours are 2.46 Å apart. A Löwdin charge depends on its basis, and suits only a comparison of the two places.", "clean_core": {"period_ang": 8.03, "in_8.03_ang_of_line": {"rings_of_3_4_5_or_7_atoms": {"5": 4, "7": 8}, "atoms_without_their_four_usual_neighbours": {"As bonded to 3 Al and 1 As": 4}}, "shortest_and_longest_bonds_ang": {"Al–As": [2.39, 2.56], "As–As": [2.51, 2.51]}, "least_and_greatest_bond_angle_deg": [94, 133]}, "at_the_core": {"ang_from_the_core's_middle": 0.6, "side": "level with its middle", "clean_site's_Voronoi_volume_percent_over_the_crystal's": 2.9, "clean_site's_neighbours": {"Al": 3, "As": 1}, "electron's_potential_energy_at_the_clean_site_over_the_far_atoms'_eV": -1.1, "nearest_atoms": "3 Al + 1 As at 2.41–2.53 Å", "ang_off_its_site": 0.04, "host_atoms_that_moved_over_0.3_bonds": 0, "Lowdin_charge_e": -0.26, "moment_added_to_the_cell_muB": 0.0, "charge_correction_eV": 0.07, "atoms": ["Ge 0.00 0.00 0.00", "Al 1.35 1.07 1.68", "Al 0.47 -2.38 -0.54", "Al -0.13 1.03 -2.27", "As -2.32 0.01 1.00", "As -2.37 0.14 -2.86", "Al -3.50 1.00 -0.87", "As 3.59 0.14 1.15", "As 0.73 3.47 1.38", "As -1.74 -3.31 -0.79", "Al -2.76 -2.38 1.19", "As 1.68 -3.26 1.38", "As 1.27 0.01 3.98", "As 1.23 0.02 -4.06", "Al 0.70 -2.39 3.44", "Al -0.59 4.23 -0.65", "As 0.54 3.42 -2.67"]}, "in_the_perfect_crystal": {"nearest_atoms": "4 Al at 2.41 Å", "ang_off_its_site": 0.0, "host_atoms_that_moved_over_0.3_bonds": 0, "Lowdin_charge_e": -0.53, "moment_added_to_the_cell_muB": 0.0, "charge_correction_eV": 0.07, "atoms": ["Ge 0.00 0.00 0.00", "Al -1.14 0.80 -1.97", "Al -1.14 0.80 1.97", "Al 2.28 0.80 0.00", "Al 0.00 -2.41 0.00", "As -0.01 0.00 -4.02", "As -0.01 0.01 4.02", "As 2.33 3.28 0.00", "As 3.49 0.01 -2.00", "As -2.32 -3.29 0.00", "As -1.17 3.28 -2.02", "As 1.16 -3.30 2.01", "As -3.48 0.01 2.02", "As 3.49 0.01 2.01", "As 1.16 -3.30 -2.00", "As -3.48 0.01 -2.02", "As -1.17 3.28 2.02"]}}, "run_times": ["r²SCAN relaxation of the host alone in the dipole's cell, with a search for lower electronic states, in our DFT code (576 atoms): 30 s on one H100.", "a search of a defect's sites and shapes, with the learned potential PET-MAD, 2 runs (576 atoms): 153 to 248 s each on 16 vCPUs (AMD EPYC 9755).", "r²SCAN relaxation of the defect in the dipole's cell, with a search for lower electronic states, in our DFT code, 22 runs (576 atoms): 29 to 230 s each on one H100.", "relaxations with a learned potential, and not DFT, 8 runs (576 atoms): 2 to 9 s each on one shared H100.", "r²SCAN relaxation of the host after the guest has left, in the dipole's cell, with a search for lower electronic states, in our DFT code, 2 runs (576 atoms): 32 to 40 s each on one H100.", "HSE06 single point of the defect in the dipole's cell, with a search for lower electronic states, in our DFT code, 3 runs (576 atoms): 50 to 59 s each on one H100.", "HSE06 single point of the host alone in the dipole's cell, with a search for lower electronic states, in our DFT code (576 atoms): 49 s on one H100.", "r²SCAN relaxation of carriers that the clean core traps, in the dipole's cell, with a search for lower electronic states, in our DFT code, 2 runs (576 atoms): 32 to 213 s each on one H100.", "HSE06 single point of carriers that the clean core traps, in the dipole's cell, with a search for lower electronic states, in our DFT code (576 atoms): 50 s on one H100.", "dielectric-dependent r²SCAN hybrid single point of the defect in the dipole's cell, with a search for lower electronic states, in our DFT code (576 atoms): 71 s on one H100.", "dielectric-dependent r²SCAN hybrid single point of the host alone in the dipole's cell, with a search for lower electronic states, in our DFT code (576 atoms): 77 s on one H100.", "r²SCAN relaxation of the host alone in the perfect supercell, with a search for lower electronic states, in our DFT code (576 atoms): 24 s on one H100.", "r²SCAN relaxation of the defect in the perfect supercell, with a search for lower electronic states, in our DFT code, 4 runs (576 atoms): 29 to 121 s each on one H100.", "HSE06 single point of the defect in the perfect supercell, with a search for lower electronic states, in our DFT code, 2 runs (576 atoms): 50 to 62 s each on one H100.", "HSE06 single point of the host alone in the perfect supercell, with a search for lower electronic states, in our DFT code (576 atoms): 50 s on one H100.", "dielectric-dependent r²SCAN hybrid single point of the defect in the perfect supercell, with a search for lower electronic states, in our DFT code (576 atoms): 80 s on one H100.", "dielectric-dependent r²SCAN hybrid single point of the host alone in the perfect supercell, with a search for lower electronic states, in our DFT code (576 atoms): 72 s on one H100."]}